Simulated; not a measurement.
{"formula": "CrGeON", "space_group": "P4/nmm", "property": "orbital make-up of the electronic states", "method": {"name": "r²SCAN+rVV10, with Löwdin's projections of the states", "program": "our DFT code", "known_error": "In our tests on 61 crystals, our DFT code and VASP agreed within 0.05 eV on a centre and 1 point on a share nine times in ten, but another choice of orbitals often changes a share by 10 to 60% of itself, and typically moves a centre by 0.1 eV, or by 0.3 for an early metal's d and 0.7 for a metal's p."}, "notes": ["Our DFT code projects the states on free atoms' orbitals, made orthogonal by Löwdin's method, and our own script averages over energy, so counts and shares are approximate.", "A shell's centre is the mean energy of the middle 80% of its filled states, over all its element's atoms, and its marks are the means around their 10% and 90% points. Its count includes its share of the bonds, so a formally empty shell has one too.", "What a shell has below the lowest energy that is counted, as in the 2s bands of N, O and F, is left out, so its count can be short.", "Energies are from the Fermi level, and states are counted down to −12 eV, or −17 for Ge 4s. A shell may have gaps between its marks, so its centre is a mean and needn't be a level. Weight in a distant band can pull a mark far out, and the centre too.", "Densities of states are of both spins, and are converged to about 5%, except beside narrow peaks and in dips. Those at the Fermi level are averaged over about 0.1 eV, so beside a steep edge they take in its tail.", "The rest of the states lies in shells that aren't named, such as most elements' outer s, or in no orbital, as between the atoms. Most metals' empty p shells aren't projected on, so their neighbours' counts and shares take in part of that weight.", "The remaining notes are on the crystal's structure and ground state.", "r²SCAN+rVV10 can give a metal moments that are too large, or that the real one lacks, and can choose the wrong order."], "caution": "The crystal's structure or ground state is in some doubt; see the notes after the results.", "structure": {"origin_choice": 2, "cell": {"a": 3.621, "c": 7.943}, "sites": [["Cr", "2a", 0.75, 0.25, 0], ["Ge", "2c", 0.25, 0.25, 0.373], ["O", "2b", 0.75, 0.25, 0.5], ["N", "2c", 0.25, 0.25, 0.9169]], "relaxed_in": "r²SCAN+rVV10", "starting_structure": "a calculated one from the Open Quantum Materials Database"}, "values": {"filled_shells": {"Cr 3d": {"electrons_per_atom": 4.5, "centre_eV": -3.04, "lower_mark_eV": -6.2, "upper_mark_eV": -0.7}, "Ge 4s": {"electrons_per_atom": 1.6, "centre_eV": -6.83, "lower_mark_eV": -10.5, "upper_mark_eV": -1.6}, "Ge 4p": {"electrons_per_atom": 1.3, "centre_eV": -5.07, "lower_mark_eV": -7.7, "upper_mark_eV": -1.9}, "O 2p": {"electrons_per_atom": 4.9, "centre_eV": -5.89, "lower_mark_eV": -9.7, "upper_mark_eV": -2.9}, "N 2p": {"electrons_per_atom": 4.0, "centre_eV": -5.12, "lower_mark_eV": -6.7, "upper_mark_eV": -2.8}}, "states_at_the_fermi_level_per_eV_per_atom": 0.17, "mean_states_per_eV_per_atom_in_ranges_from_the_fermi_level": {"−1.5 to 0 eV": 0.38, "−0.3 to 0 eV": 0.16, "0 to 0.3 eV": 0.19, "0 to 1.5 eV": 0.39}, "shares_at_the_fermi_level_percent": {"Cr 3d": 64, "N 2p": 24, "Ge 4s": 3, "O 2p": 2, "Ge 4p": 1, "the rest": 5}, "states_at_the_fermi_level_per_eV_per_atom_of_its_element": {"Cr 3d": 0.42, "Ge 4s": 0.023, "Ge 4p": 0.009, "O 2p": 0.014, "N 2p": 0.16}}, "ground_state": {"method": "r²SCAN+rVV10", "program": "our DFT code", "energy_above_hull_meV_per_atom": 576, "magnetic_order": "antiferromagnetic", "kind_of_order_is_decided_in_this_method": false}, "notes_on_the_results": {"notes": ["Within 1.5 eV of the Fermi level the density of states, per eV and atom and averaged over about 0.1 eV, is highest (0.80) at −1.25 eV. It stays above half of that from −1.48 to −0.98 eV. Within 1.5 eV of the Fermi level it is lowest (0.13) at +0.05 eV.", "The remaining notes are on the crystal's structure and ground state.", "The magnetic order is undecided, since the lowest states are too close to rank with confidence.", "The ground state's bands, in r²SCAN+rVV10, touch or overlap only slightly, and that functional can close a real gap."]}, "run_times": {"this_property": ["Our DFT code, r²SCAN+rVV10 single point with density of states (16 atoms, 300 k-points, 1,620-point k-mesh for the density of states, spin-polarised): 1.9 min on 16 vCPUs (Intel Xeon)."]}}